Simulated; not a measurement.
{"formula": "Ti2FeNiSb2", "space_group": "I-42d", "property": "spin–orbit splittings at the band edges", "method": {"name": "r²SCAN with spin–orbit coupling", "program": "dft", "known_error": "In our tests on 11 semiconductors with no atom heavier than tellurium, r²SCAN's split-off energies were typically 5% under the measured ones (in Carrier and Wei, arXiv:cond-mat/0403409), while its gaps are usually too narrow, and its spin splittings have had only one test against measurement (Sakano et al., arXiv:1205.3005)."}, "notes": ["The bands, and so the gap, were made self-consistent with spin–orbit coupling, with no atom moved.", "Coordinates of k are in the reciprocal axes of the conventional cell."], "caution": "The crystal's structure or ground state is in some doubt; see the notes after the results.", "values": {"r²SCAN_gap_without_the_coupling_eV": 0.76, "r²SCAN_gap_with_the_coupling_eV": 0.75, "valence_top_at": "zone-boundary point k = (0.5, 0.5, 0)", "conduction_bottom_at": "near k = (0, 0, 0.75)", "valence_spin_splitting_meV": 0, "valence_spin_splitting_coefficient_α_eV_Å": "under 0.05", "conduction_spin_splitting_meV": 0}, "structure": {"cell": {"a": 5.883, "c": 11.745}, "sites": [["Ti", "8d", 0.2393, 0.25, 0.125], ["Fe", "4a", 0, 0, 0], ["Ni", "4b", 0, 0, 0.5], ["Sb", "8d", 0.7497, 0.25, 0.125]], "relaxed_in": "r²SCAN", "starting_structure": "a calculated one from the Open Quantum Materials Database"}, "ground_state": {"method": "r²SCAN", "program": "dft", "energy_above_hull_meV_per_atom": 0, "magnetic_order": "none"}, "notes_on_the_results": {"notes": ["Without the coupling, neither edge is a threefold level that lies clear of the other bands, so no split-off energy is given.", "Spins at the valence edge: the band's two branches lie within 1 meV of each other. Near the zone-boundary point k = (0.5, 0.5, 0) they have no splitting that is linear in k, or one with a coefficient under 0.05 eV Å. The fit gives about 0.049, which is too small to be resolved here.", "Spins at the conduction edge: the band's two branches lie within 1 meV of each other. The edge lies 0.134 Å⁻¹ from the zone-boundary point k = (0, 0, 1), where time reversal makes them meet, and 46 meV lower than the band there. That is more than the splitting, so the edge has been moved by something else, and no linear coefficient describes it.", "The remaining notes are on the crystal's structure and ground state.", "Without spin–orbit coupling, a narrow gap in r²SCAN of a compound of Sb, Te, Hg or Tl can be too wide as well as too narrow."]}, "run_times": {"this_property": ["r²SCAN+SOC single point with band energies (12 atoms, 75 k-points, with a search for the band edges over many further k-points): 41 s on 16 vCPUs (AMD EPYC)."]}}